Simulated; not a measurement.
{"formula": "Ag2SeF6", "space_group": "P4_2/mnm", "property": "relaxed structure and formation energy", "method": {"name": "r²SCAN", "program": "dft", "known_error": "On oxides and halides in our tests, it missed measured formation enthalpies by 0.07 eV per atom and volumes by 1% on average. Its competing phases and elements may have used any of our builds. Put on one zero, their energies agreed within 0.13 meV per atom in nine of ten, but about one magnetic run in fifty ended in another state."}, "notes": ["A learned potential took the relaxation's first steps, and DFT finished it. No distortion of lower symmetry was looked for, except any that an order of spins or orbitals brings, so the crystal may be unstable against one.", "The hull is built from a list of measured and predicted phases of these elements, in the same method. Most of those were relaxed by a learned potential and then loosely by DFT, which in a few left the potential's cell as it was.", "In our tests the cohesive energies of 22 transition metals missed by 0.4 eV per atom on average, and a compound carries its elements' errors in proportion.", "A label such as F1 counts that element's sites, in the structure's order.", "The formation energy is relative to fcc Ag, trigonal Se and F₂ molecules.", "Our list of phases has no other structure of this formula, so none was compared.", "r²SCAN puts Cu's and Ag's filled d levels too high, so such a compound's gap is typically 1 to 2 eV too narrow, and can close."], "values": {"formation_energy_eV_per_atom": -1.458, "energy_above_hull_meV_per_atom": 63, "cohesive_energy_eV_per_atom": 2.96, "band_gap_eV": 3.01, "gap_is_direct": false, "least_direct_gap_eV": 3.34, "density_g_per_cm3": 4.72, "volume_Å3_per_atom": 15.99, "magnetic_order": "none", "dimensions_of_bonding": 3, "is_polar": false, "nearest_neighbours_Å": {"Se–F": 1.94, "Ag–F": 2.4}, "neighbours": {"Ag": "6 F (2 at 2.40, 2 at 2.44 and 2 at 2.49 Å) [AgF₆ octahedron, angles 65 to 101°]", "Se": "6 F (2 at 1.94 and 4 at 1.95 Å) [SeF₆ octahedron, angles 86 to 94°]", "F1": "1 Se at 1.94 Å and 2 Ag at 2.44 Å", "F2": "1 Se at 1.95 Å and 2 Ag at 2.40 and 2.49 Å"}, "shortest_distances_of_other_pairs_Å": {"Ag–Ag": 3.34}, "lowest_mixture_of_other_formulas": [{"formula": "AgSeF5", "space_group": "Pnma", "share_of_atoms": 0.778, "formation_energy_eV_per_atom": -1.623, "structure_is_by_analogy": true}, {"formula": "AgF", "space_group": "P6_3/mmc", "share_of_atoms": 0.222, "formation_energy_eV_per_atom": -1.159, "structure_is_from": "our own calculations"}], "energy_above_that_mixture_meV_per_atom": 63}, "structure": {"cell": {"a": 5.258, "c": 10.411}, "sites": [["Ag", "4e", 0, 0, 0.3397], ["Se", "2a", 0, 0, 0], ["F", "4f", 0.2612, 0.2612, 0], ["F", "8j", 0.3211, 0.3211, 0.3626]], "relaxed_in": "r²SCAN", "before_relaxation": {"source": "a calculated one from the Open Quantum Materials Database", "space_group": "P4_2/mnm", "cell": {"a": 5.122, "c": 10.352}, "sites": [["Ag", "4e", 0, 0, 0.3358], ["Se", "2a", 0, 0, 0], ["F", "4f", 0.2676, 0.2676, 0], ["F", "8j", 0.3172, 0.3172, 0.3605]]}}, "notes_on_the_results": {"notes": ["Through its 6 F, Ag shares edges with 1 Ag and 1 Se, and corners with 4 Ag (Ag–F–Ag 117°) and 4 Se. Through its 6 F, Se shares edges with 2 Ag, and corners with 8 Ag.", "The AgF in the mixture lies 20 meV per atom below a measured form, which is in space group Fm-3m (COD 9008598).", "The relaxed crystal is itself among the listed phases, one from OQMD.", "No moments survive from a start with parallel spins.", "The band gap is indirect, from A to a point near k = (0.46, 0, 0.12). The least direct gap lies at a point near k = (0.29, 0.28, 0). Here k is in the reciprocal axes of the conventional cell."]}, "run_times": {"relaxation_and_ground_state": ["The learned potential PET-MAD, first guess at the structure, which DFT may not use (18 atoms): 12 s on 4 vCPUs (AMD EPYC).", "r²SCAN single point (18 atoms, 36 k-points, spin-polarised): 9 s on 4 vCPUs (AMD EPYC 9R45).", "r²SCAN relaxation, 2 runs (18 atoms): 12 s (128 k-points, 2 steps) and 31 s (36 k-points, 7 steps) on 4 vCPUs.", "r²SCAN single point with band energies (18 atoms, 36 k-points, bands at 43 k-points): 5 s on 16 vCPUs (AMD EPYC).", "r²SCAN single point with band energies, 3 runs (18 atoms, 36 k-points): from 9 s (bands at 36 k-points) to 12 s (bands at 26 k-points) on 4 vCPUs (AMD EPYC), summing to 30 s.", "Together these used 7.6 vCPU-minutes."]}}